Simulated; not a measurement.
{"material": "amorphous Mg₀.₆Ti₀.₄O₁.₄ on GaN", "family": "amorphous insulators on GaN and silicon carbide", "design": {"channel": "GaN", "host": "Mg", "guest": "Ti", "share": 0.4, "nitrogen": 0}, "what": "one cell of amorphous Mg₀.₆Ti₀.₄O₁.₄", "formula": "Mg30Ti20O70", "method": "Quenched from the melt with the learned potential PET-MAD, which also gave the vibrations, and relaxed with its cell in r²SCAN (our DFT code). The gap with vibrations is from one snapshot, so its difference from the gap at rest is noisy. A gap is at Γ. It passes over one filled level for every 20 anions, and up to as many empty ones that are spread over fewer than ten atoms. The optical permittivity is from r²SCAN in VASP.", "check_against_measurements": {"summary": "Barriers for holes were compared with 18 photoemission values from three groups, mostly of simple oxides on GaN. A change of insulator within one group's values was 0.63 eV off, against 1.03 eV for predicting no change, but among the metal oxides alone it was hardly better than predicting no change. Barriers for electrons failed the same check (1.6 eV off, no better than no change), and oxynitrides, the interface's own dipole and the other properties are unchecked.", "properties": {"barrier for holes": {"bar": "missed, with an error in a change of 0.63 eV, where 0.5 was allowed and predicting no change gives 1.03", "least_change_taken_as_resolved": "0.65 eV"}}, "failed": {"barrier for electrons": "an error in a change of 1.63 eV, against a bar of 0.50 and 1.60 for predicting no change"}}, "known_limit": "Against 12 measured cases on GaN and SiC, ten of this method's conduction edges were within about 0.8 eV, as often high as low. MgO's was about 3 eV too low, and that of an oxide of Al and Ti 1.5 eV too high. So a change in the barrier for electrons between insulators was no better than predicting none.", "caveats": ["By our own rule, a cell is partly crystallised if its cations' strongest Bragg peak is over half a perfect crystal's. Glassy ones have 0.15 to 0.4 of it, and some lie between.", "The hybrid's gaps of these glasses can miss those of real films by about 2 eV either way. Silica's is 9.9 eV against a measured 8.9 (Afanas'ev and Stesmans, 2000), and MgO's barriers on GaN are 2.3 eV for holes and 0.1 for electrons, against a measured 1.2 and 2.8 (Supardan and colleagues, 2019)."], "quench_ps": 14.1, "partly_crystallised": false, "density_g_cm3": 3.401, "optical_permittivity_zz": 3.683, "gap_ev": {"r2scan": 3.8, "hse06": 5.074, "dielectric_dependent_pbe0": 5.979, "dielectric_dependent_pbe0_with_vibrations": 5.624}, "cations": {"Mg": {"anions_around": 5.267, "median_bond_angstrom": 2.069}, "Ti": {"anions_around": 5.2, "median_bond_angstrom": 1.917}}, "largest_force_left_ev_angstrom": 0.419, "structure_from_learned_potential": {"lattice_angstrom": [[11.24, 0.0, 0.0], [0.0, 11.24, 0.0], [0.0, 0.0, 11.24]], "sites_fractional": [["Mg", 0.5548, 0.9674, 0.6469], ["O", 0.6733, 0.6317, 0.0952], ["Mg", 0.0957, 0.2766, 0.2725], ["O", 0.0949, 0.0078, 0.9759], ["O", 0.5274, 0.117, 0.5588], ["O", 0.3688, 0.8858, 0.3957], ["O", 0.7397, 0.326, 0.1293], ["Mg", 0.9, 0.1651, 0.4388], ["O", 0.0212, 0.8521, 0.6619], ["Mg", 0.7569, 0.8883, 0.4153], ["O", 0.6137, 0.6482, 0.3562], ["Ti", 0.055, 0.5203, 0.3867], ["O", 0.239, 0.9891, 0.797], ["O", 0.8051, 0.793, 0.5769], ["Ti", 0.4002, 0.1344, 0.1709], ["O", 0.2081, 0.9576, 0.5394], ["O", 0.2553, 0.4707, 0.7204], ["O", 0.8627, 0.8943, 0.8088], ["O", 0.0214, 0.1056, 0.6558], ["O", 0.0517, 0.2516, 0.1031], ["O", 0.7242, 0.4276, 0.395], ["O", 0.5399, 0.6482, 0.5751], ["O", 0.5098, 0.437, 0.2631], ["O", 0.4105, 0.0851, 0.9997], ["O", 0.1492, 0.467, 0.5033], ["Mg", 0.4193, 0.2572, 0.6008], ["Ti", 0.816, 0.3763, 0.2712], ["O", 0.2333, 0.3813, 0.2845], ["Mg", 0.5267, 0.6017, 0.1964], ["Mg", 0.5611, 0.336, 0.1168], ["Ti", 0.1426, 0.1046, 0.5383], ["Ti", 0.6832, 0.6885, 0.9501], ["Ti", 0.4933, 0.1523, 0.8802], ["O", 0.583, 0.039, 0.8126], ["Ti", 0.3838, 0.3422, 0.3221], ["O", 0.8513, 0.6653, 0.9052], ["Mg", 0.5858, 0.87, 0.1352], ["Mg", 0.4579, 0.7166, 0.7256], ["O", 0.244, 0.7199, 0.6326], ["O", 0.3619, 0.6566, 0.4266], ["O", 0.0848, 0.6895, 0.4302], ["Mg", 0.1008, 0.8427, 0.0335], ["Mg", 0.1021, 0.0992, 0.8224], ["O", 0.9691, 0.3618, 0.3557], ["Ti", 0.595, 0.4005, 0.8184], ["O", 0.2008, 0.4328, 0.9789], ["O", 0.3394, 0.678, 0.8477], ["O", 0.2572, 0.0451, 0.1822], ["Mg", 0.1363, 0.3624, 0.6438], ["O", 0.1715, 0.848, 0.2745], ["Mg", 0.5633, 0.4911, 0.4383], ["O", 0.4663, 0.7661, 0.2309], ["O", 0.6333, 0.7533, 0.771], ["O", 0.8175, 0.1936, 0.294], ["Mg", 0.9695, 0.7, 0.559], ["Mg", 0.9691, 0.101, 0.0417], ["Mg", 0.483, 0.029, 0.4085], ["Ti", 0.7274, 0.1235, 0.1812], ["Mg", 0.9155, 0.5859, 0.0622], ["Mg", 0.8736, 0.5051, 0.7946], ["O", 0.5877, 0.8854, 0.475], ["O", 0.4455, 0.4426, 0.8758], ["Mg", 0.8405, 0.43, 0.5394], ["Mg", 0.2367, 0.4934, 0.1451], ["Mg", 0.1812, 0.6317, 0.7729], ["O", 0.9079, 0.5673, 0.4556], ["O", 0.4706, 0.9827, 0.2158], ["O", 0.7652, 0.5468, 0.6547], ["O", 0.7919, 0.0881, 0.7167], ["O", 0.3862, 0.291, 0.1351], ["O", 0.7705, 0.3305, 0.8009], ["O", 0.9431, 0.4402, 0.9558], ["O", 0.8565, 0.5192, 0.2103], ["O", 0.8504, 0.7808, 0.3037], ["O", 0.3899, 0.2346, 0.7875], ["O", 0.9698, 0.3758, 0.6856], ["O", 0.078, 0.133, 0.3867], ["O", 0.2355, 0.2231, 0.5793], ["Ti", 0.3365, 0.8823, 0.2324], ["Mg", 0.1054, 0.007, 0.2644], ["O", 0.9685, 0.7561, 0.106], ["Ti", 0.0632, 0.3315, 0.9614], ["Ti", 0.8493, 0.865, 0.1595], ["Ti", 0.2997, 0.3802, 0.8489], ["O", 0.8638, 0.0025, 0.4929], ["O", 0.5939, 0.2733, 0.939], ["Ti", 0.3792, 0.7128, 0.9973], ["Ti", 0.6911, 0.6857, 0.6377], ["O", 0.789, 0.107, 0.0254], ["O", 0.9991, 0.6247, 0.7202], ["O", 0.715, 0.9635, 0.2383], ["O", 0.5267, 0.7749, 0.986], ["O", 0.0969, 0.5664, 0.2277], ["O", 0.5717, 0.3447, 0.6681], ["O", 0.4117, 0.3994, 0.48], ["O", 0.1017, 0.7507, 0.8877], ["O", 0.3754, 0.5874, 0.0966], ["Mg", 0.2279, 0.7816, 0.4482], ["Mg", 0.7853, 0.6172, 0.3348], ["O", 0.415, 0.8764, 0.6744], ["O", 0.6595, 0.5372, 0.8748], ["Ti", 0.2573, 0.8816, 0.6797], ["O", 0.1631, 0.2705, 0.8322], ["Mg", 0.7903, 0.2813, 0.969], ["O", 0.2831, 0.8371, 0.0579], ["Mg", 0.0402, 0.7307, 0.2677], ["Mg", 0.7423, 0.991, 0.8879], ["Ti", 0.8934, 0.9571, 0.6477], ["Mg", 0.667, 0.2001, 0.6191], ["O", 0.3966, 0.1785, 0.3417], ["O", 0.5767, 0.1688, 0.1773], ["O", 0.7397, 0.8576, 0.0293], ["O", 0.82, 0.2566, 0.5635], ["O", 0.9556, 0.2043, 0.8857], ["Mg", 0.3035, 0.5394, 0.5432], ["Ti", 0.8851, 0.2401, 0.7253], ["O", 0.955, 0.9866, 0.1775], ["Ti", 0.4926, 0.75, 0.4124], ["Mg", 0.267, 0.9959, 0.9745], ["Ti", 0.964, 0.7589, 0.811]]}, "structure_after_r2scan": {"lattice_angstrom": [[11.462, 0.292, 0.245], [0.292, 11.024, 0.18], [0.245, 0.18, 10.858]], "sites_fractional": [["Mg", 0.5775, 0.9549, 0.6662], ["O", 0.6197, 0.5511, 0.0754], ["Mg", 0.095, 0.2766, 0.2873], ["O", 0.0889, 0.0357, 0.0226], ["O", 0.5313, 0.1104, 0.5638], ["O", 0.3779, 0.856, 0.4003], ["O", 0.7727, 0.2923, 0.1264], ["Mg", 0.8905, 0.1438, 0.3999], ["O", 0.9673, 0.826, 0.6462], ["Mg", 0.7519, 0.8859, 0.4171], ["O", 0.6123, 0.7109, 0.318], ["Ti", 0.0897, 0.5359, 0.3755], ["O", 0.2069, 0.9532, 0.8296], ["O", 0.7887, 0.7287, 0.5031], ["Ti", 0.4068, 0.1477, 0.1732], ["O", 0.2171, 0.9474, 0.5735], ["O", 0.2509, 0.4677, 0.7186], ["O", 0.9255, 0.9071, 0.857], ["O", 0.0102, 0.0933, 0.6639], ["O", 0.0647, 0.2607, 0.1143], ["O", 0.7235, 0.4611, 0.3926], ["O", 0.56, 0.6495, 0.5938], ["O", 0.5113, 0.4274, 0.2813], ["O", 0.3994, 0.1127, 0.9966], ["O", 0.1551, 0.4708, 0.5097], ["Mg", 0.3988, 0.2261, 0.589], ["Ti", 0.8102, 0.3951, 0.2563], ["O", 0.2142, 0.3993, 0.2961], ["Mg", 0.4919, 0.6036, 0.2273], ["Mg", 0.554, 0.3679, 0.1053], ["Ti", 0.1362, 0.0878, 0.5436], ["Ti", 0.6707, 0.664, 0.971], ["Ti", 0.5058, 0.1584, 0.8802], ["O", 0.586, 0.0267, 0.8367], ["Ti", 0.3747, 0.3502, 0.3313], ["O", 0.8364, 0.6513, 0.9085], ["Mg", 0.5911, 0.858, 0.1849], ["Mg", 0.4747, 0.6622, 0.7761], ["O", 0.253, 0.7102, 0.6253], ["O", 0.4169, 0.614, 0.4171], ["O", 0.0985, 0.6946, 0.4226], ["Mg", 0.1, 0.8643, 0.9739], ["Mg", 0.0788, 0.0896, 0.8364], ["O", 0.933, 0.3215, 0.3375], ["Ti", 0.6147, 0.4196, 0.7801], ["O", 0.2221, 0.4178, 0.9712], ["O", 0.3107, 0.7112, 0.8523], ["O", 0.2659, 0.0622, 0.1833], ["Mg", 0.1422, 0.3529, 0.6494], ["O", 0.1739, 0.8742, 0.2914], ["Mg", 0.5552, 0.4732, 0.4656], ["O", 0.4435, 0.7763, 0.1674], ["O", 0.7304, 0.8409, 0.7232], ["O", 0.721, 0.1932, 0.3529], ["Mg", 0.9617, 0.6738, 0.5517], ["Mg", 0.9478, 0.1335, 0.0665], ["Mg", 0.4813, 0.0196, 0.4186], ["Ti", 0.7129, 0.1301, 0.2011], ["Mg", 0.9675, 0.5999, 0.0588], ["Mg", 0.8983, 0.4916, 0.7903], ["O", 0.5881, 0.8862, 0.4914], ["O", 0.4526, 0.4683, 0.8238], ["Mg", 0.8564, 0.4199, 0.5204], ["Mg", 0.2308, 0.4847, 0.1321], ["Mg", 0.1724, 0.6214, 0.7802], ["O", 0.9381, 0.5462, 0.4249], ["O", 0.4688, 0.9894, 0.2348], ["O", 0.8034, 0.5478, 0.6465], ["O", 0.7961, 0.092, 0.7622], ["O", 0.3802, 0.3134, 0.1479], ["O", 0.7749, 0.352, 0.8046], ["O", 0.9866, 0.4598, 0.9446], ["O", 0.8481, 0.5365, 0.1871], ["O", 0.8625, 0.7955, 0.2911], ["O", 0.4077, 0.2361, 0.7714], ["O", 0.976, 0.3609, 0.6728], ["O", 0.0785, 0.1205, 0.3885], ["O", 0.2261, 0.206, 0.5763], ["Ti", 0.3297, 0.895, 0.2283], ["Mg", 0.0975, 0.0249, 0.222], ["O", 0.9821, 0.8224, 0.1017], ["Ti", 0.0755, 0.3252, 0.9578], ["Ti", 0.8458, 0.8961, 0.1557], ["Ti", 0.3162, 0.3765, 0.8378], ["O", 0.836, 0.0015, 0.5101], ["O", 0.5924, 0.2921, 0.9228], ["Ti", 0.3741, 0.7233, 0.0151], ["Ti", 0.7124, 0.6858, 0.6437], ["O", 0.7854, 0.0664, 0.0387], ["O", 0.0111, 0.613, 0.7174], ["O", 0.701, 0.9665, 0.2558], ["O", 0.5223, 0.7397, 0.9363], ["O", 0.0914, 0.5888, 0.1955], ["O", 0.6044, 0.3703, 0.6263], ["O", 0.3993, 0.3842, 0.4967], ["O", 0.0726, 0.7055, 0.9125], ["O", 0.3626, 0.5828, 0.0993], ["Mg", 0.2172, 0.806, 0.4645], ["Mg", 0.789, 0.6342, 0.3415], ["O", 0.4379, 0.8564, 0.7023], ["O", 0.6424, 0.5853, 0.8121], ["Ti", 0.2873, 0.8472, 0.7194], ["O", 0.172, 0.256, 0.8265], ["Mg", 0.7647, 0.2383, 0.9517], ["O", 0.2677, 0.853, 0.0602], ["Mg", 0.0489, 0.7587, 0.2569], ["Mg", 0.7458, 0.9555, 0.8965], ["Ti", 0.8798, 0.9674, 0.6647], ["Mg", 0.6635, 0.2133, 0.5302], ["O", 0.3949, 0.1848, 0.3535], ["O", 0.5725, 0.1789, 0.1449], ["O", 0.7183, 0.8196, 0.0527], ["O", 0.8254, 0.2454, 0.5618], ["O", 0.951, 0.2149, 0.8988], ["Mg", 0.3038, 0.5422, 0.547], ["Ti", 0.88, 0.2365, 0.7166], ["O", 0.917, 0.0451, 0.2272], ["Ti", 0.5089, 0.7475, 0.4481], ["Mg", 0.2583, 0.0256, 0.9926], ["Ti", 0.9481, 0.7436, 0.8165]]}, "run_times": ["r²SCAN and HSE06 on the channel's crystal in our DFT code (4 atoms): 11 s on 16 vCPUs (Intel Xeon).", "melt, quench and vibrations of the glass with PET-MAD, 6 runs (120 atoms): 4,976 to 8,808 s each on 4 vCPUs (AMD EPYC).", "r²SCAN relaxation of the glass in our DFT code, 6 runs (120 atoms): 245 to 860 s each on 16 vCPUs (AMD EPYC, Intel Xeon).", "levels of the glass in our DFT code, once with HSE06 and twice with dielectric-dependent PBE0, 6 runs (120 atoms): 356 to 1,437 s each on 16 vCPUs (AMD EPYC, Intel Xeon).", "melt and quench of the insulator on the channel with PET-MAD, 10 runs (297 atoms): 1,451 to 3,775 s each on 16 vCPUs (AMD EPYC).", "r²SCAN relaxation of the stack in our DFT code, 10 runs (387 atoms): 356 to 854 s each on 16 vCPUs (Intel Xeon)."]}